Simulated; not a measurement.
{"formula": "NaNpMoO6", "space_group": "P-31c", "property": "band gap", "method": {"name": "HSE06, without phonons or spin–orbit coupling", "program": "dft", "known_error": "We have no test on such magnets, and in our tests on four magnetic dioxides of actinides HSE06 missed the measured gap by 0.3 eV on average."}, "notes": ["The least direct gap is taken within one spin.", "HSE06's band edges were sought on its k-mesh, at points where the ground state's bands lie at or near their edges, and where its own levels pointed to a narrower gap. So a place that symmetry doesn't fix is usually taken from those bands, and is only rough.", "HSE06 with spin–orbit coupling isn't set up here for magnets.", "Spin–orbit coupling, which is left out, splits a partly filled f shell, and may change this gap markedly.", "Coordinates of k are in the reciprocal axes of the conventional cell.", "The remaining notes are on the crystal's structure and ground state.", "A partly filled 5f shell has several states in r²SCAN, and a calculation can end in one that is up to 0.1 eV per atom above the lowest, with another gap and another ranking of the magnetic orders.", "The ground state's moments on neptunium are the spins alone, without the orbital moments that spin–orbit coupling brings. The real moments on neptunium, and their order, may be quite different, or they may vanish.", "r²SCAN puts the filled 5f levels of neptunium too high and the empty ones too low, which can close a gap, and then makes its magnetic order unreliable.", "Without a U, r²SCAN can turn an insulating oxide or halide with moments into a metal.", "r²SCAN can give a metal moments that are too large, or that the real one lacks, and can choose the wrong order."], "caution": "Some of these results are doubtful; see the notes after them.", "values": {"band_gap_eV": 1.86, "gap_type": "indirect", "valence_top_at": "Γ", "conduction_bottom_at": "near k = (0.33, 0.33, 0.4)", "least_direct_gap_eV": 1.94, "least_direct_gap_at": "M", "band_gap_with_spin_orbit_eV": null}, "structure": {"cell": {"a": 5.45, "c": 9.789}, "sites": [["Na", "2b", 0, 0, 0], ["Np", "2c", "1/3", "2/3", 0.25], ["Mo", "2d", "2/3", "1/3", 0.25], ["O", "12i", 0.0194, 0.3811, 0.6429]], "relaxed_in": "r²SCAN", "starting_structure": "a calculated one from the Alexandria database"}, "ground_state": {"method": "r²SCAN", "program": "dft", "energy_above_hull_meV_per_atom": 151, "band_gap_eV": 0.0, "band_gap_with_spin_orbit_eV": 0.0, "magnetic_order": "ferromagnetic", "kind_of_order_is_decided_in_this_method": false}, "notes_on_the_results": {"notes": ["Both edges belong to the majority spin.", "HSE06's state is the lower of two that were found with the d or f orbitals filled differently, by 26 meV per atom.", "HSE06 can hold up moments and open a false gap in a compound of a 4d or 5d metal that is really a metal, as many ruthenates and molybdates are.", "The structure was relaxed as a metal's, since r²SCAN leaves it no gap.", "The remaining notes are on the crystal's structure and ground state.", "The magnetic order is undecided, since the lowest states are too close to rank with confidence."]}, "run_times": {"this_property": ["HSE06 single point with band energies, 2 runs (18 atoms, 75 k-points, bands at 6 k-points, spin-polarised): 6.1 to 29 min each on 16 vCPUs (Intel Xeon).", "PBEsol+U single point, 6 runs (18 atoms, 12 k-points, spin-polarised): 14 to 94 s each on 4 vCPUs (Intel Xeon), summing to 4.7 min.", "PBEsol+U search for the lowest filling of the orbitals (18 atoms, 12 k-points, spin-polarised, light settings): 4.2 min on 4 vCPUs (Intel Xeon).", "Together these used 10 vCPU-hours."]}}